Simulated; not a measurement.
{"formula": "Ca2Cu3In", "space_group": "Fmmm", "property": "electric field gradients and quadrupole couplings", "method": {"name": "r²SCAN", "program": "dft", "known_error": "In our tests on 74 crystals, 83 quadrupole couplings of various elements lay typically 10% from the measured ones, and within 25% four times in five, though small ones can be far off."}, "notes": ["The gradients are for atoms at rest. Vzz is the tensor's principal value of largest size. A coupling is the size of eQVzz/h, for the isotope's tabulated quadrupole moment Q (Stone, IAEA, INDC(NDS)-0833, 2021). A site's number counts its element's sites in the structure's order.", "Spin–orbit coupling is left out, which can move the gradients at and beside In. In our tests it moved some heavy elements' by next to nothing, and Bi's in Bi₂Se₃ by over half."], "caution": "Some of these results are doubtful; see the notes after them.", "structure": {"cell": {"a": 7.865, "b": 8.743, "c": 15.083}, "sites": [["Ca", "8f", 0.25, 0.25, 0.25], ["Ca", "8g", 0.2404, 0, 0], ["Cu", "8i", 0, 0, 0.1608], ["Cu", "16m", 0, 0.2594, 0.4197], ["In", "8i", 0, 0, 0.3345]], "relaxed_in": "r²SCAN", "starting_structure": "a guess, made by putting other elements into a known structure and scaling its cell"}, "values": {"sites": {"Ca1": {"Vzz_1e21_V_per_m2": -0.84, "asymmetry": 0.6, "isotope": "43Ca", "quadrupole_coupling_size_MHz": 0.825, "highest_NQR_line_MHz": 0.17}, "Ca2": {"Vzz_1e21_V_per_m2": -1.64, "asymmetry": 0.73, "isotope": "43Ca", "quadrupole_coupling_size_MHz": 1.62, "highest_NQR_line_MHz": 0.327}, "Cu1": {"Vzz_1e21_V_per_m2": 3.03, "asymmetry": 0.17, "Vzz_axis": "along a", "isotope": "63Cu", "quadrupole_coupling_size_MHz": 16.1, "highest_NQR_line_MHz": 8.09}, "Cu2": {"Vzz_1e21_V_per_m2": 3.93, "asymmetry": 0.15, "Vzz_axis": "along a", "isotope": "63Cu", "quadrupole_coupling_size_MHz": 20.9, "highest_NQR_line_MHz": 10.5}, "In": {"Vzz_1e21_V_per_m2": 12.2, "asymmetry": 0.11, "isotope": "115In", "quadrupole_coupling_size_MHz": 229, "highest_NQR_line_MHz": 38.1}}}, "ground_state": {"method": "r²SCAN", "program": "dft", "energy_above_hull_meV_per_atom": 144, "magnetic_order": "none"}, "notes_on_the_results": {"notes": ["At Cu1, a coarser mesh of k-points changes the gradient by 7%.", "By Löwdin's projections, Cu1's d orbitals hold 9.78 electrons, and dxy + dx²−y² − (dxz + dyz)/2 − dz² is −0.03, with z along the axis of Vzz; Cu2's d orbitals hold 9.79 electrons, and dxy + dx²−y² − (dxz + dyz)/2 − dz² is −0.04, with z along the axis of Vzz. These counts move charge from anions to cations, so they compare only between sites with like neighbours, and to about 0.03 electron. A positive imbalance makes Vzz more positive, but uneven p orbitals, which aren't counted, often outweigh it.", "At Ca1, Ca2 and In, a coarser mesh of k-points may change the gradient by up to a quarter, or by 0.04 × 10²¹ V/m² where it is small."]}, "run_times": {"this_property": ["r²SCAN single point with electric field gradients, 2 runs (12 atoms): 18 s (400 k-points) and 25 s (720 k-points) on 16 vCPUs (AMD EPYC).", "r²SCAN single point (12 atoms, 400 k-points): 18 s on 16 vCPUs (AMD EPYC).", "Together these used 16 vCPU-minutes."]}}